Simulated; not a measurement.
{"formula": "KLaSiSe4", "space_group": "P2_1", "property": "refractive index and optical absorption", "method": {"name": "r²SCAN+rVV10 by independent particles, moved to HSE06's gap, without excitons, local fields, phonons or spin–orbit coupling", "program": "dft", "known_error": "In our tests on 54 crystals with direct gaps over 1.2 eV, it missed the refractive index measured below the gap by 3% on average, while Abbe numbers were about a quarter too high, and absorption near the edge was often only half the measured."}, "notes": ["r²SCAN+rVV10 misplaces the f levels of La, so the transitions from or to them are unreliable.", "The onsets share the error of HSE06's gap. In our tests on 150 semiconductors to which it gave 1 to 4 eV, HSE06 missed the measured gap by 0.3 eV on average, and was up to about 1 eV too narrow in ionic ones.", "Coordinates of k are in the reciprocal axes of the conventional cell.", "The remaining notes are on the crystal's structure and ground state.", "The gap in r²SCAN+rVV10 is typically 20 to 30% too narrow, by our tests."], "caution": "Some of these results are doubtful; see the notes after them.", "structure": {"cell": {"a": 6.812, "b": 6.967, "c": 8.915, "beta": 107.93}, "sites": [["K", "2a", 0.2325, 0, 0.4342], ["La", "2a", 0.2688, 0.0103, 0.947], ["Si", "2a", 0.2877, 0.4829, 0.1892], ["Se", "2a", 0.0922, 0.4814, 0.3506], ["Se", "2a", 0.099, 0.449, 0.9305], ["Se", "2a", 0.4769, 0.7411, 0.7611], ["Se", "2a", 0.4883, 0.75, 0.2269]], "relaxed_in": "r²SCAN+rVV10", "starting_structure": "a calculated one from the Materials Project"}, "values": {"refractive_index_at_long_wavelengths": 2.33, "electronic_permittivity": 5.41, "refractive_index_at_589_nm": 2.46, "refractive_index_at_589_nm_by_polarisation": {"nearly perpendicular to the ab plane": 2.39, "along b": 2.47, "at 6° from a": 2.51}, "birefringence_at_long_wavelengths": 0.091, "birefringence_at_589_nm": 0.121, "abbe_number": 13, "onset_of_direct_absorption_at_1_per_μm_eV": 3.33, "onset_above_band_gap_eV": 0.34, "onset_of_direct_absorption_at_10_per_μm_eV": 3.77, "direct_absorption_at_589_nm_per_μm": 0, "efficiency_of_an_ideal_solar_cell_0.5_μm_thick_by_direct_absorption_percent": 2.2}, "ground_state": {"method": "r²SCAN+rVV10", "program": "dft", "energy_above_hull_meV_per_atom": 0, "magnetic_order": "none"}, "notes_on_the_results": {"notes": ["Every transition is moved up by 0.47 eV, which makes the least direct gap 3.13 eV, as in HSE06. The band gap in HSE06 is 2.99 eV, and without phonons nothing is absorbed between the two.", "The transition across r²SCAN+rVV10's least direct gap, at the zone-boundary point k = (0.5, 0, −0.5), is forbidden or nearly so: its Kane energy 2|p|²/m is under 0.01 eV. The first transition at that point whose mean Kane energy is 1 eV or more lies 0.52 eV higher.", "Some polarisation reaches 1 per μm at 3.20 eV, and at 3.43 eV all of them do, a spread of 0.23 eV. The first polarisation lies along b and the last perpendicular to the bc plane, 90° apart.", "Up to 10 eV, the mean ε₂, smoothed, has a peak of 9.1 at 6.8 eV.", "Sunlight (AM1.5G) offers 1.9 mA/cm² above the band gap of 2.99 eV, of which a film 500 nm thick on a mirror, with no reflection at its front, absorbs 0.9 by direct transitions. With only the radiative loss of a perfect absorber with that gap, a film's efficiency would be 2.2%.", "Spin–orbit coupling, which is left out, narrows the band gap by 0.05 eV, and may move the onsets by as much."]}, "run_times": {"this_property": ["HSE06 single point with band energies (14 atoms, 24 k-points, bands at 7 k-points): 59 s on 16 vCPUs (AMD EPYC).", "r²SCAN+rVV10 single point with independent-particle optics, 2 runs (14 atoms, 48 k-points): 67 s (1 k-point for the optics, 55 empty bands) and 26 min (96 empty bands) on 4 vCPUs (AMD EPYC).", "Together these used 2.1 vCPU-hours."]}}